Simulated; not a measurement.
{"formula": "SiC", "crystal": "3C-SiC", "space_group": "F-43m", "property": "how much a point defect lowers the lattice thermal conductivity", "of": {"defect": "Sc on Si's site", "site": "4a (0, 0, 0)", "charge": -1, "unpaired_electrons": 0, "guest's_distance_from_that_site_in_r²SCAN_Å": 0.01, "masses_amu": {"Sc": 45.0, "Si": 28.1}, "1e20_per_cm3_as_percent_of_the_atoms": 0.1}, "series": ["Defects on Si's site in 3C-SiC, at a charge of −1, as scatterers of heat", "Sc on Si's site in 3C-SiC, at each charge, as a scatterer of heat", "Sc on Si's site in different crystals, at a charge of −1, as a scatterer of heat"], "method": {"programs": "VASP 6.6.1 for the forces, phono3py 4.13 for three-phonon scattering and the Boltzmann equation, FourPhonon 1.3 for four-phonon scattering, and our own scripts for the sum over the three lowest branches, isotope scattering (by Tamura's formula), relaxations, force constants and T-matrix", "steps": ["The defect's spin and starting structure were taken from a separate search of ours in VASP, among several structures. By that search's energies in r²SCAN, set against HSE06's band edges, this is its stable charge for Fermi levels from 0.69 to 2.23 eV above the valence-band top, in a gap of 2.23 eV.", "It was relaxed in r²SCAN in supercells of 64 and 216 sites, and from r²SCAN's structure in HSE06 and in PBEsol in 64, each at that method's own lattice constants, in a uniform background charge. Since one k-point can distort a defect in the small supercell, r²SCAN relaxed it there with 4 symmetric ones, and the force that one alone then leaves was taken out of the other two methods' relaxations. Its distances and stretching constants are given for the large supercell in r²SCAN, and for the small one in the other two.", "In each of those, force constants were calculated for the guest and its first neighbours, and for any far-moved or spin-bearing atoms and their neighbours, by moves of ±0.02 Å, with symmetry used for equivalent atoms. In r²SCAN's small supercell that was done for the nearest 17 atoms, out to about the second neighbours, and every method takes the outer ones' part from there. HSE06 and PBEsol take the change from the small supercell to the large one from r²SCAN. Further out, to about 8 Å, the change in the force constants comes from the defect's strain and the pure crystal's third-order constants.", "Each phonon's rate of scattering is the T-matrix's, which holds to all orders for one defect in an endless crystal (after Mingo and others, 2010). It's averaged over the defect's orientations, multiplied by the concentration, and added to the phonon's other rates. A rate that is given for a frequency is a weighted mean over the phonons within about 12% of it, each scaled to it as the fourth power (or within about 20% and as the square, for the pure crystal's). So near a sharp resonance it can be far from the rate at that very frequency. Mass and bonds interfere, so their separate parts don't add up to the whole. A resonance here is a frequency at which one scattering channel's phase shift rises through an odd multiple of π/2, where that channel scatters as strongly as it can. It may be sharp or very broad, and is counted only if the shift goes on by at least 0.1π before it falls back. The shifts are found with the crystal's spectrum smoothed over about 0.2% of its highest frequency, so a resonance that needs a sharper feature of that spectrum, such as a flat band's edge, isn't counted. In 200 tests on coarser grids of frequencies and wavevectors, 96% gave the same result within 3%. In the others the lowest resonance moved by up to 60%, or was found on only one grid.", "The pure crystal was relaxed in each method, at 0 K and with no thermal expansion. HSE06's was relaxed in r²SCAN with the hybrid's change in the forces and stress added, as found in a supercell of 64 atoms.", "Its harmonic force constants come from moving each atom by ±0.02 Å, in r²SCAN in a supercell of 216 atoms. HSE06's and PBEsol's are those, plus the method's own difference from r²SCAN in 64 atoms. Each supercell has one k-point, away from Γ, and a cutoff of 420 eV. The dipoles' long-range part has VASP's Born charges in PBEsol, and the electronic permittivity in r²SCAN from our DFT code. It's multiplied by 1.02 in HSE06 and 0.92 in PBEsol, as fitted to their distant force constants.", "Its third- and fourth-order constants were fitted to the forces in small, randomly shaken supercells, in r²SCAN and in PBEsol. HSE06 has no fit of its own. It takes r²SCAN's, with the third order multiplied by 1.02, the ratio of the two methods' cubic forces in one shaken supercell.", "The conductivity is the lattice's alone, with three-phonon, four-phonon and natural isotope scattering, and is a mean over directions unless one is named. Relaxation times were summed over a mesh of 29,791 wavevectors, except in the three lowest branches, which our own script summed over 6,000 distinct ones that crowd towards Γ. There the three- and four-phonon rates are interpolated, with the three-phonon ones near Γ calculated on meshes two and four times as fine. For longer waves than were calculated, both are taken to fall as the square of the frequency. What the full solution of the Boltzmann equation adds to the relaxation times' result was taken from a mesh of 9,261 wavevectors, and the tunnelling between branches was added."], "known_error": "This method missed our pass mark against measurements at 300 K. For 11 impurities that give few free carriers, r²SCAN's added thermal resistivity is typically off by a factor of 1.6, either way, where the mark was 1.5. The worst three are off by 2.5 to 3, and the conductivity itself typically by 22%. Of 21 pairs of their samples that differ clearly, 15 are in the right order. A twelfth impurity gave no result. It's much worse for dopants that give free carriers. For five in Si, 3C-SiC and GaN, the measured added resistivity is typically four times r²SCAN's, and can be far more, probably because the carriers' own scattering is left out. So these values aren't those of a crystal with that many free carriers. The change in the force constants is cut off beyond the nearest atoms, in every method alike. Against r²SCAN's own forces for a frozen sound wave, on ten dopants, that put the bonds' part of the scattering off by about 10% in the middle of the acoustic band, and by a typical factor of 1.5 (2.7 at worst) at the lowest frequencies tested, either way. Against published calculations of 12 defects, r²SCAN's added resistivity is within 40% for nine. For three shallow dopants it's about two to four times smaller than theirs, which we haven't explained."}, "results": {"r²SCAN": {"mean_conductivity_at_300_K_without_free_carriers_W_per_m_K": {"pure": 477, "1e17 per cm³": 476, "1e18 per cm³": 463, "1e19 per cm³": 390, "1e20 per cm³": 233, "1e21 per cm³": 96.7}, "defects_per_cm3_that_lower_it_by": {"a tenth": 4.2e+18, "half": 9.3e+19}, "with_1e20_defects_per_cm3": {"fall_at_300_K_percent": 51, "added_thermal_resistivity_at_300_K_m_K_per_kW": 2.2, "conductivity_at_300_K_with_part_of_the_scattering_W_per_m_K": {"the change of mass alone": 359, "the change of the bonds alone": 264}, "other_conductivities_W_per_m_K": {"at 200 K": {"pure": 921, "with_defects": 356}, "at 400 K": {"pure": 317, "with_defects": 177}, "at 600 K": {"pure": 190, "with_defects": 123}, "with boundaries that limit free paths to 20 nm, at 300 K": {"pure": 37.9, "with_defects": 30.6}, "with boundaries that limit free paths to 100 nm, at 300 K": {"pure": 115, "with_defects": 68.2}, "with boundaries that limit free paths to 1000 nm, at 300 K": {"pure": 282, "with_defects": 121}}, "below_which_half_of_the_heat_is_carried_by_relaxation_times_at_300_K": {"frequency_THz": {"pure": 5.7}, "free_path_nm": {"pure": 470}}, "mean_scattering_rates_of_phonons_at_300_K_per_ns": {"2 THz": {"by_the_defects": 0.23, "by_their_mass_alone": 0.025, "by_their_bonds_alone": 0.19, "in_the_pure_crystal": 1.9}, "3 THz": {"by_the_defects": 1.5, "by_their_mass_alone": 0.14, "by_their_bonds_alone": 1.0, "in_the_pure_crystal": 9.2}, "4 THz": {"by_the_defects": 8.1, "by_their_mass_alone": 0.56, "by_their_bonds_alone": 4.2, "in_the_pure_crystal": 8.1}, "6 THz": {"by_the_defects": 270, "by_their_mass_alone": 5.3, "by_their_bonds_alone": 65, "in_the_pure_crystal": 25}, "8 THz": {"by_the_defects": 130, "by_their_mass_alone": 38, "by_their_bonds_alone": 150, "in_the_pure_crystal": 28}, "12 THz": {"by_the_defects": 54, "by_their_mass_alone": 29, "by_their_bonds_alone": 37, "in_the_pure_crystal": 100}}}, "lowest_resonance": {"frequency_THz": 6.4}, "the_guest's_neighbours": [{"to": "4 C", "distance_Å": 2.11, "stretching_constant_eV_per_Å2": 11.1}], "Si's_neighbours_in_the_pure_crystal": [{"to": "4 C", "distance_Å": 1.89, "stretching_constant_eV_per_Å2": 10.0}], "principal_stiffnesses_against_moving_that_atom_alone_eV_per_Å2": {"Sc": [21.0, 21.0, 21.0], "Si in the pure crystal": [26.3, 26.3, 26.3]}}, "HSE06": {"mean_conductivity_at_300_K_without_free_carriers_W_per_m_K": {"pure": 517, "1e17 per cm³": 515, "1e18 per cm³": 500, "1e19 per cm³": 415, "1e20 per cm³": 242, "1e21 per cm³": 97.4}, "defects_per_cm3_that_lower_it_by": {"a tenth": 3.7e+18, "half": 8.1e+19}, "with_1e20_defects_per_cm3": {"fall_at_300_K_percent": 53, "added_thermal_resistivity_at_300_K_m_K_per_kW": 2.2, "conductivity_at_300_K_with_part_of_the_scattering_W_per_m_K": {"the change of mass alone": 385, "the change of the bonds alone": 274}, "other_conductivities_W_per_m_K": {"at 200 K": {"pure": 986, "with_defects": 363}, "at 400 K": {"pure": 344, "with_defects": 185}, "at 600 K": {"pure": 207, "with_defects": 129}, "with boundaries that limit free paths to 20 nm, at 300 K": {"pure": 39.1, "with_defects": 31.5}, "with boundaries that limit free paths to 100 nm, at 300 K": {"pure": 121, "with_defects": 71.1}, "with boundaries that limit free paths to 1000 nm, at 300 K": {"pure": 305, "with_defects": 126}}, "below_which_half_of_the_heat_is_carried_by_relaxation_times_at_300_K": {"frequency_THz": {"pure": 5.8}, "free_path_nm": {"pure": 510}}, "mean_scattering_rates_of_phonons_at_300_K_per_ns": {"2 THz": {"by_the_defects": 0.25, "by_their_mass_alone": 0.025, "by_their_bonds_alone": 0.21, "in_the_pure_crystal": 1.9}, "3 THz": {"by_the_defects": 1.6, "by_their_mass_alone": 0.15, "by_their_bonds_alone": 1.1, "in_the_pure_crystal": 8.5}, "4 THz": {"by_the_defects": 8.9, "by_their_mass_alone": 0.56, "by_their_bonds_alone": 4.6, "in_the_pure_crystal": 7.4}, "6 THz": {"by_the_defects": 290, "by_their_mass_alone": 5.3, "by_their_bonds_alone": 76, "in_the_pure_crystal": 22}, "8 THz": {"by_the_defects": 120, "by_their_mass_alone": 37, "by_their_bonds_alone": 150, "in_the_pure_crystal": 28}, "12 THz": {"by_the_defects": 53, "by_their_mass_alone": 28, "by_their_bonds_alone": 37, "in_the_pure_crystal": 91}}}, "lowest_resonance": {"frequency_THz": 6.3}, "the_guest's_neighbours": [{"to": "4 C", "distance_Å": 2.09, "stretching_constant_eV_per_Å2": 11.6}], "Si's_neighbours_in_the_pure_crystal": [{"to": "4 C", "distance_Å": 1.88, "stretching_constant_eV_per_Å2": 10.5}], "principal_stiffnesses_against_moving_that_atom_alone_eV_per_Å2": {"Sc": [21.3, 21.3, 21.3], "Si in the pure crystal": [27.0, 27.0, 27.0]}}, "PBEsol": {"mean_conductivity_at_300_K_without_free_carriers_W_per_m_K": {"pure": 463, "1e17 per cm³": 461, "1e18 per cm³": 448, "1e19 per cm³": 375, "1e20 per cm³": 219, "1e21 per cm³": 88.6}, "defects_per_cm3_that_lower_it_by": {"a tenth": 4e+18, "half": 8.4e+19}, "with_1e20_defects_per_cm3": {"fall_at_300_K_percent": 53, "added_thermal_resistivity_at_300_K_m_K_per_kW": 2.4, "conductivity_at_300_K_with_part_of_the_scattering_W_per_m_K": {"the change of mass alone": 350, "the change of the bonds alone": 250}, "other_conductivities_W_per_m_K": {"at 200 K": {"pure": 892, "with_defects": 333}, "at 400 K": {"pure": 306, "with_defects": 166}, "at 600 K": {"pure": 182, "with_defects": 115}, "with boundaries that limit free paths to 20 nm, at 300 K": {"pure": 37.5, "with_defects": 30.1}, "with boundaries that limit free paths to 100 nm, at 300 K": {"pure": 113, "with_defects": 67.2}, "with boundaries that limit free paths to 1000 nm, at 300 K": {"pure": 279, "with_defects": 118}}, "below_which_half_of_the_heat_is_carried_by_relaxation_times_at_300_K": {"frequency_THz": {"pure": 5.5}, "free_path_nm": {"pure": 510}}, "mean_scattering_rates_of_phonons_at_300_K_per_ns": {"2 THz": {"by_the_defects": 0.29, "by_their_mass_alone": 0.029, "by_their_bonds_alone": 0.23, "in_the_pure_crystal": 2.6}, "3 THz": {"by_the_defects": 1.9, "by_their_mass_alone": 0.17, "by_their_bonds_alone": 1.3, "in_the_pure_crystal": 8.7}, "4 THz": {"by_the_defects": 11, "by_their_mass_alone": 0.68, "by_their_bonds_alone": 5.5, "in_the_pure_crystal": 7.2}, "6 THz": {"by_the_defects": 280, "by_their_mass_alone": 7.1, "by_their_bonds_alone": 98, "in_the_pure_crystal": 25}, "8 THz": {"by_the_defects": 110, "by_their_mass_alone": 40, "by_their_bonds_alone": 120, "in_the_pure_crystal": 32}, "12 THz": {"by_the_defects": 53, "by_their_mass_alone": 24, "by_their_bonds_alone": 32, "in_the_pure_crystal": 100}}}, "lowest_resonance": {"frequency_THz": 6.0}, "the_guest's_neighbours": [{"to": "4 C", "distance_Å": 2.09, "stretching_constant_eV_per_Å2": 11.1}], "Si's_neighbours_in_the_pure_crystal": [{"to": "4 C", "distance_Å": 1.89, "stretching_constant_eV_per_Å2": 10.1}], "principal_stiffnesses_against_moving_that_atom_alone_eV_per_Å2": {"Sc": [20.0, 20.0, 20.0], "Si in the pure crystal": [25.2, 25.2, 25.2]}}}, "agreement": "At 300 K, 1e20 of these defects per cm³ lower the mean conductivity by 51% in r²SCAN, 53% in HSE06 and 53% in PBEsol. So the methods agree closely on the added resistivity, whose largest value is 1.10 times the smallest. Beside that of the Si that it replaces, the guest's mean stiffness is 20% lower in r²SCAN, 21% lower in HSE06 and 21% lower in PBEsol. In every method the change of the bonds alone scatters more than that of mass. The lowest resonance is at 6.4 THz in r²SCAN, 6.3 THz in HSE06 and 6.0 THz in PBEsol.", "structure": {"host": {"cell_in_Å": {"r²SCAN": {"a": 4.354}, "HSE06": {"a": 4.344}, "PBEsol": {"a": 4.358}}, "sites_in_r²SCAN": [["Si", "4a", 0.0, 0.0, 0.0], ["C", "4c", 0.25, 0.25, 0.25]], "starting_structure": "a measured one from the Crystallography Open Database"}, "the_guest's_place_in_r²SCAN_as_fractions_of_the_cell": [0.001, 0.001, 0.999], "nearby_atoms_in_r²SCAN_in_Å_from_the_guest_with_x_along_a_and_y_in_the_plane_of_a_and_b": [["Sc", 0.0, 0.0, 0.0], ["C", 1.21, 1.21, 1.22], ["C", -1.22, -1.22, 1.22], ["C", -1.22, 1.21, -1.21], ["C", 1.21, -1.22, -1.21], ["Si", 2.19, 2.19, 0.03], ["Si", -0.03, 2.19, -2.19], ["Si", 2.19, -0.03, -2.19], ["Si", -2.2, -2.2, 0.03], ["Si", -2.2, 0.02, -2.19], ["Si", 2.19, 0.02, 2.2], ["Si", -0.03, -2.2, 2.2], ["Si", 2.19, -2.2, -0.02], ["Si", 0.02, -2.2, -2.19], ["Si", -2.2, 2.19, -0.02], ["Si", -2.2, -0.03, 2.2], ["Si", 0.02, 2.19, 2.2]]}, "notes": {"on all the methods": ["These values are for this defect alone, spread at random, with no clusters or precipitates. The higher concentrations may be far more than the crystal can dissolve.", "A charged defect comes with free carriers or with other defects that balance its charge, and their own scattering is left out, as is any heat that carriers conduct. For a shallow dopant, the free carriers can scatter more than the dopant does.", "The charge's pull on the ions is included only within the supercell. In 16 tests in r²SCAN, carrying it on to 11 Å by Coulomb's law typically raised the added resistivity by about 10% (from −4 to +21%), so it's probably a little low here, unless other charges screen that pull. The rates at the lowest frequencies typically rose by half, and at most nearly threefold, while some others fell. In 56 more tests it moved the lowest resonance by over 10% in about a tenth, and at most by a factor of two.", "Spin–orbit coupling is left out.", "In r²SCAN, the added resistivity at 1e20 per cm³ changes by 4.6% without the finest mesh of wavevectors, by relaxation times, and by 2.4% if the second neighbours' own force constants come from the strain alone.", "In the small supercell, one k-point leaves a force of up to 0.22 eV/Å in r²SCAN on the structure that was relaxed with several. So the defect feels its periodic images strongly there, and the other methods' differences from r²SCAN are less sure.", "The pure crystal's own force constants and scattering rates were calculated once beforehand, in 93 core-hours, which the runs below leave out.", "VASP prints its BRMIX warning once in a charged cell's first, rough run, since that starts from neutral atoms' density. That one is harmless."]}, "run_times": ["r²SCAN relaxation in VASP, 2 runs (64 to 216 atoms): 247 to 968 s each on 32 vCPUs (AMD EPYC).", "r²SCAN relaxation in VASP (64 atoms): 40 s on 16 vCPUs (AMD EPYC).", "r²SCAN force constants in VASP (64 atoms): 362 s on 16 vCPUs (Intel Xeon).", "the change in the force constants, and the supercell's stability, 4 runs: 1 to 2 s each on 4 vCPUs (AMD EPYC, Intel Xeon).", "r²SCAN force constants in VASP, 2 runs (216 atoms): 1,160 to 1,244 s each on 32 vCPUs (AMD EPYC).", "the T-matrix, and the Boltzmann equation in phono3py, 3 runs: 366 to 504 s each on 16 vCPUs (AMD EPYC, Intel Xeon).", "the scattering's phase shifts, for any resonances, 3 runs: 76 to 88 s each on 16 vCPUs (Intel Xeon).", "HSE06 relaxation in VASP (64 atoms): 192 s on 16 vCPUs (AMD EPYC).", "HSE06 force constants in VASP (64 atoms): 934 s on 16 vCPUs (AMD EPYC).", "PBEsol relaxation in VASP (64 atoms): 67 s on 16 vCPUs (AMD EPYC).", "PBEsol force constants in VASP (64 atoms): 112 s on 16 vCPUs (Intel Xeon)."]}